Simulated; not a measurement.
{"formula": "Ta2RuPdSn2", "space_group": "I-42d", "property": "Mössbauer parameters", "of": {"nucleus": "119Sn"}, "method": {"name": "r²SCAN", "program": "dft", "known_error": "In our tests its isomer shifts missed 27 measured ones by 0.12 mm/s on average, and its splittings were typically a quarter off, and too large for tin(II)."}, "notes": ["The parameters are for atoms at rest. Velocities are for the γ ray of 23.87 keV. The splitting has the sign of eQVzz, for the excited level's tabulated quadrupole moment Q of −132 mb (Stone, IAEA, INDC(NDS)-0833, 2021).", "The isomer shift is against CaSnO₃ or SnO₂, from the density at the nucleus by a straight line that is fitted to the measured shifts of 27 sites. How well it ranks similar crystals hasn't been tested.", "Spin–orbit coupling is left out, which can move the gradients at and beside Ta and Sn. In our tests it moved some heavy elements' by next to nothing, and Bi's in Bi₂Se₃ by over half.", "Where the asymmetry is near 1, the signs and Vzz's axis say little.", "The remaining notes are on the crystal's structure and ground state.", "In an intermetallic compound, boride, carbide or silicide of a transition metal, the gap in r²SCAN can be too wide as well as too narrow."], "values": {"sites": {"Sn": {"isomer_shift_mm_per_s": 1.41, "quadrupole_splitting_mm_per_s": 0.34, "Vzz_1e21_V_per_m2": -3.73, "asymmetry": 0.84, "Vzz_axis": "at 89° to its shortest bond (to Pd)"}}}, "structure": {"cell": {"a": 6.193, "c": 12.35}, "sites": [["Ta", "8d", 0.239, 0.25, 0.125], ["Ru", "4a", 0, 0, 0], ["Pd", "4b", 0, 0, 0.5], ["Sn", "8d", 0.7486, 0.25, 0.125]], "relaxed_in": "r²SCAN", "starting_structure": "a calculated one from the Open Quantum Materials Database"}, "ground_state": {"method": "r²SCAN", "program": "dft", "energy_above_hull_meV_per_atom": 50, "magnetic_order": "none"}, "notes_on_the_results": {"notes": ["By Löwdin's projections, Sn's valence shell holds 1.33 s and 3.08 p electrons, of which the p orbital along the axis of Vzz holds 1.03 electrons, and the two across it 1.02 each on average. These counts move charge from anions to cations, so they compare only between sites with like neighbours, and to about 0.03 electron. In our tests an imbalance of under 0.2 electron followed the gradient poorly. In a few test crystals an s electron was worth about +3.6 mm/s of shift, and a p electron −0.4."]}, "run_times": {"this_property": ["r²SCAN single point with electric field gradients (12 atoms, 144 k-points): 20 s on 4 vCPUs (AMD EPYC).", "r²SCAN single point (12 atoms, 144 k-points): 27 s on 4 vCPUs (AMD EPYC).", "Together these used 3.1 vCPU-minutes."]}}